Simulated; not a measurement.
{"formula": "Ba2Pd3Ga4Sn", "space_group": "P-4m2", "property": "electric field gradients and quadrupole couplings", "method": {"name": "r²SCAN", "program": "our DFT code", "known_error": "In our tests on 74 crystals, 83 quadrupole couplings of various elements lay typically 10% from the measured ones, and within 25% four times in five, though small ones can be far off."}, "notes": ["The gradients are for atoms at rest. Vzz is the tensor's principal value of largest size. A coupling is the size of eQVzz/h, for the isotope's tabulated quadrupole moment Q (Stone, IAEA, INDC(NDS)-0833, 2021). A site's number counts its element's sites in the structure's order.", "Spin–orbit coupling is left out, which can move the gradients at and beside Sn. In our tests it moved some heavy elements' by next to nothing, and Bi's in Bi₂Se₃ by over half."], "caution": "Some of these results are doubtful; see the notes after them.", "structure": {"cell": {"a": 4.507, "c": 10.958}, "sites": [["Ba", "2g", 0, 0.5, 0.2574], ["Pd", "1a", 0, 0, 0], ["Pd", "2g", 0, 0.5, 0.6161], ["Ga", "1c", 0.5, 0.5, 0.5], ["Ga", "1d", 0, 0, 0.5], ["Ga", "2g", 0, 0.5, 0.8563], ["Sn", "1b", 0.5, 0.5, 0]], "relaxed_in": "r²SCAN", "starting_structure": "a calculated one from the Alexandria database"}, "values": {"sites": {"Ba": {"Vzz_1e21_V_per_m2": 1.72, "asymmetry": 0.25, "isotope": "137Ba", "quadrupole_coupling_size_MHz": 9.82, "highest_NQR_line_MHz": 4.96}, "Pd1": {"Vzz_1e21_V_per_m2": 2.9, "asymmetry": 0.0, "isotope": "105Pd", "quadrupole_coupling_size_MHz": 46.3, "highest_NQR_line_MHz": 13.9}, "Pd2": {"Vzz_1e21_V_per_m2": -4.93, "asymmetry": 0.2, "isotope": "105Pd", "quadrupole_coupling_size_MHz": 78.8, "highest_NQR_line_MHz": 23.4}, "Ga1": {"Vzz_1e21_V_per_m2": 0.5, "asymmetry": 0.0, "Vzz_axis": "along c", "isotope": "69Ga", "quadrupole_coupling_size_MHz": 2.08, "highest_NQR_line_MHz": 1.04}, "Ga2": {"Vzz_1e21_V_per_m2": 0.8, "asymmetry": 0.0, "Vzz_axis": "along c", "isotope": "69Ga", "quadrupole_coupling_size_MHz": 3.33, "highest_NQR_line_MHz": 1.66}, "Ga3": {"Vzz_1e21_V_per_m2": -2.61, "asymmetry": 0.7, "Vzz_axis": "along c (towards a neighbouring Pd)", "isotope": "69Ga", "quadrupole_coupling_size_MHz": 10.8, "highest_NQR_line_MHz": 5.8}, "Sn": {"Vzz_1e21_V_per_m2": -12.5, "asymmetry": 0.0}}}, "ground_state": {"method": "r²SCAN", "program": "our DFT code", "energy_above_hull_meV_per_atom": 74, "magnetic_order": "none"}, "notes_on_the_results": {"notes": ["At Ga2, a coarser mesh of k-points changes the gradient by 13%.", "By Löwdin's projections, Ga1's p orbital along the axis of Vzz holds 0.66 electrons, and the two across it 0.67 each on average; Ga2's p orbital along the axis of Vzz holds 0.64 electrons, and the two across it 0.67 each on average; Ga3's p orbital along the axis of Vzz holds 0.75 electrons, and the two across it 0.69 each on average. These counts move charge from anions to cations, so they compare only between sites with like neighbours, and to about 0.03 electron. In our tests an imbalance of under 0.2 electron followed the gradient poorly.", "The gradient at Pd1 and Pd2 is what is left of large parts that cancel. In our repeats of gradients over 0.3 × 10²¹ V/m² that passed our other checks, our DFT code's and VASP's sizes differed by over a quarter at 3 of 36 sites of Pd and 12 of 55 of Pt.", "At Ba, Pd1, Pd2 and Sn, a coarser mesh of k-points may change the gradient by up to a quarter, or by 0.04 × 10²¹ V/m² where it is small."]}, "run_times": {"this_property": ["Our DFT code, r²SCAN single point with electric field gradients (10 atoms, 1,690 k-points): 25 s on 16 vCPUs (AMD EPYC).", "Our DFT code, r²SCAN single point with electric field gradients (10 atoms, 784 k-points): 49 s on 4 vCPUs (AMD EPYC).", "Our DFT code, r²SCAN single point (10 atoms, 384 k-points): 37 s on 4 vCPUs (AMD EPYC).", "Together these used 12 vCPU-minutes."]}}